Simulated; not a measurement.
{"material": "amorphous W₈₀Si₂₀", "nominal_atomic_percent": {"Si": 20.0, "W": 80.0}, "how_its_cells_were_made": "The learned potential PET-MAD-S 1.6 cooled 6 melts of about 100 atoms (starting temperature 3100 to 3500 K) at 34 to 38 K/ps, with its pressure corrected to DFT's, to 45% of their starting temperature, and then to 300 K in a few ps. VASP, in r²SCAN at one k-point, without spin, then relaxed each glass's atoms and volume at 0 K. So fast a quench leaves more disorder than a real glass has, and the composition may really crystallise or unmix.", "cell": "Number 3 of 6. One cell's values scatter about the glass's.", "atoms_in_the_cell": {"Si": 20, "W": 80}, "structure": {"method": "A learned potential's quench, relaxed in r²SCAN by VASP.", "cubic_cell_side_angstrom": 11.596, "positions_angstrom": {"Si": [[2.09, 4.87, 9.37], [2.98, 6.56, 0.26], [6.92, 5.9, 10.49], [5.32, 3.69, 6.19], [9.57, 6.62, 6.32], [8.28, 9.06, 9.39], [1.21, 3.96, 5.11], [0.68, 4.75, 11.51], [10.76, 8.76, 11.45], [4.45, 7.39, 7.08], [8.87, 0.85, 3.31], [7.52, 11.55, 5.85], [6.88, 9.76, 1.32], [0.63, 5.96, 6.52], [6.26, 3.08, 9.78], [8.45, 5.93, 3.73], [4.67, 9.68, 3.92], [3.64, 8.88, 10.63], [0.68, 10.64, 4.83], [10.08, 2.66, 7.93]], "W": [[0.49, 2.51, 1.15], [9.59, 7.36, 1.96], [7.04, 10.92, 8.26], [8.2, 3.33, 3.04], [11.11, 5.33, 8.78], [9.84, 10.76, 4.88], [5.43, 7.61, 0.29], [1.85, 1.87, 3.6], [8.57, 9.14, 6.9], [4.46, 10.46, 1.36], [2.08, 2.44, 10.51], [1.9, 6.52, 4.26], [6.05, 8.15, 8.88], [8.32, 6.7, 8.51], [1.32, 4.61, 2.59], [8.58, 10.81, 11.25], [4.37, 5.75, 2.16], [0.23, 8.75, 3.18], [5.73, 3.25, 2.08], [1.18, 9.71, 9.64], [7.86, 3.52, 0.12], [3.22, 8.12, 2.45], [3.17, 3.23, 1.38], [4.0, 3.27, 8.51], [6.49, 2.05, 4.57], [5.74, 9.52, 6.18], [2.4, 10.57, 3.14], [10.62, 3.08, 10.48], [7.21, 2.18, 7.53], [9.08, 2.07, 5.48], [3.92, 6.54, 9.44], [2.39, 0.7, 1.18], [2.6, 0.73, 8.1], [11.42, 8.34, 5.8], [7.23, 5.67, 1.46], [4.42, 1.08, 3.17], [3.12, 5.19, 6.73], [8.01, 8.03, 11.54], [1.08, 3.29, 7.78], [3.06, 2.42, 6.02], [6.58, 7.81, 2.95], [10.15, 4.56, 1.6], [6.2, 5.05, 4.06], [6.96, 10.69, 3.62], [5.13, 0.9, 9.18], [11.49, 0.05, 11.41], [8.99, 8.33, 4.38], [9.33, 10.1, 2.08], [0.7, 10.42, 7.22], [6.95, 7.09, 5.97], [1.04, 7.04, 10.3], [9.55, 0.31, 7.31], [10.67, 7.99, 8.52], [1.9, 7.68, 7.81], [0.57, 6.87, 1.39], [0.09, 1.05, 8.94], [5.89, 10.4, 10.65], [0.26, 1.44, 5.94], [10.47, 4.21, 6.09], [7.02, 0.83, 1.48], [4.86, 4.68, 11.25], [3.71, 9.76, 8.05], [4.5, 7.02, 4.63], [3.12, 11.33, 10.52], [7.8, 4.55, 6.14], [2.94, 11.39, 5.61], [10.87, 2.87, 3.6], [5.16, 0.78, 6.54], [4.93, 1.7, 0.04], [5.96, 5.21, 8.17], [9.58, 1.63, 1.09], [8.46, 4.17, 9.1], [2.61, 8.84, 5.38], [10.22, 10.48, 9.28], [1.52, 9.68, 0.78], [8.58, 1.42, 9.87], [11.43, 0.1, 2.7], [10.95, 5.93, 4.09], [3.7, 4.1, 4.1], [9.73, 5.97, 11.02]]}}, "density": {"method": "The volume that VASP's r²SCAN gave after the learned potential's quench.", "known_error": "Against 31 measured amorphous metals it was 3% high on average, and its root-mean-square error in a change was 9%.", "g_per_cm3": 16.3}, "resistivity": {"method": "Calculated by the Kubo–Greenwood formula, in r²SCAN without spin, by our plane-wave PAW DFT code, at 500 eV on a shifted 3×3×3 mesh. The formula's delta function is broadened to a half-width of 0.1 eV at 1/e of its height. The conductivity is averaged over the axes. The structure is VASP's relaxed one, with no thermal motion, so the temperature enters only by the Fermi function. Spin–orbit coupling, localisation beyond the cell, and a real sample's impurities, voids and surfaces are left out.", "known_error": "It narrowly missed our bar on 93 measured amorphous metals with under 40% of Mn, Fe and Co. It was about 10% low on average, and the root-mean-square error of the logarithm was 26% (32% among films), against 53% for one constant. By a split made afterwards, the 71 that are based on transition metals give 21% against 28%, with 83% of clearly different pairs in the right order, where our bar is 85%. All ten that measure over 300 µΩ cm came out at 0.4 to 0.7 of that. Only one of the 93 held nitrogen, and none was a boride or phosphide of an early transition metal.", "at_300_k_microohm_cm": 148.0, "at_other_broadenings_microohm_cm": {"0.05 eV": 164.0, "0.2 eV": 151.0, "0.4 eV": 147.0}, "notes_on_the_results": {"cautions": ["Among the checked alloys that were calculated at 100 to 200 µΩ cm, one constant did as well as this method (22%), so a small difference from another such alloy may not be real."]}}, "density_of_states": {"method": "Our sums over the same levels, in r²SCAN without spin, by our plane-wave PAW DFT code, each broadened by exp(−x²/s²) with s = 0.15 eV, and counting both spins.", "known_error": "It wasn't checked against measurements. A measured Sommerfeld coefficient is larger than the bare one, by the electrons' coupling to vibrations and spins.", "at_the_fermi_level_per_ev_and_atom": 0.57}, "run_times": ["r²SCAN ground state and Kubo–Greenwood sums in our DFT code (100 atoms): 228 s on 16 vCPUs (AMD EPYC)."]}